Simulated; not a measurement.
{"formula": "Hf4AlC2O", "space_group": "P-6m2", "property": "orbital make-up of the electronic states", "method": {"name": "r²SCAN, with Löwdin's projections of the states", "program": "our DFT code", "known_error": "In our tests on 61 crystals, our DFT code and VASP agreed within 0.05 eV on a centre and 1 point on a share nine times in ten, but another choice of orbitals often changes a share by 10 to 60% of itself, and typically moves a centre by 0.1 eV, or by 0.3 for an early metal's d and 0.7 for a metal's p."}, "notes": ["Our DFT code projects the states on free atoms' orbitals, made orthogonal by Löwdin's method, and our own script averages over energy, so counts and shares are approximate.", "A shell's centre is the mean energy of the middle 80% of its filled states, over all its element's atoms, and its marks are the means around their 10% and 90% points. Its count includes its share of the bonds, so a formally empty shell has one too.", "What a shell has below the lowest energy that is counted, as in the 2s bands of N, O and F, is left out, so its count can be short.", "Energies are from the Fermi level, and states are counted down to −12 eV. A shell may have gaps between its marks, so its centre is a mean and needn't be a level. Weight in a distant band can pull a mark far out, and the centre too.", "Densities of states are of both spins, and are converged to about 5%, except beside narrow peaks and in dips. Those at the Fermi level are averaged over about 0.1 eV, so beside a steep edge they take in its tail.", "The rest of the states lies in shells that aren't named, such as most elements' outer s, or in no orbital, as between the atoms. Most metals' empty p shells aren't projected on, so their neighbours' counts and shares take in part of that weight.", "These states are calculated without spin–orbit coupling, which would split Hf 5d."], "values": {"filled_shells": {"Hf 5d": {"electrons_per_atom": 2.8, "centre_eV": -3.28, "lower_mark_eV": -8.5, "upper_mark_eV": -0.5}, "Al 3p": {"electrons_per_atom": 2.2, "centre_eV": -2.29, "lower_mark_eV": -6.0, "upper_mark_eV": -0.7}, "C 2p": {"electrons_per_atom": 3.3, "centre_eV": -3.84, "lower_mark_eV": -5.5, "upper_mark_eV": -2.8}, "O 2p": {"electrons_per_atom": 4.9, "centre_eV": -6.61, "lower_mark_eV": -7.6, "upper_mark_eV": -4.7}}, "states_at_the_fermi_level_per_eV_per_atom": 0.28, "mean_states_per_eV_per_atom_in_ranges_from_the_fermi_level": {"−1.5 to 0 eV": 0.38, "−0.3 to 0 eV": 0.33, "0 to 0.3 eV": 0.22, "0 to 1.5 eV": 0.25}, "shares_at_the_fermi_level_percent": {"Hf 5d": 83, "Al 3p": 6, "C 2p": 3, "O 2p": 1, "the rest": 7}, "states_at_the_fermi_level_per_eV_per_atom_of_its_element": {"Hf 5d": 0.46, "Al 3p": 0.14, "C 2p": 0.032, "O 2p": 0.028}}, "structure": {"cell": {"a": 3.23, "c": 12.705}, "sites": [["Hf", "2g", 0, 0, 0.3792], ["Hf", "2h", "1/3", "2/3", 0.1828], ["Al", "1a", 0, 0, 0], ["C", "2i", "2/3", "1/3", 0.2855], ["O", "1d", "1/3", "2/3", 0.5]], "relaxed_in": "r²SCAN", "starting_structure": "a calculated one from the Open Quantum Materials Database"}, "ground_state": {"method": "r²SCAN", "program": "our DFT code", "energy_above_hull_meV_per_atom": 80, "magnetic_order": "none"}, "notes_on_the_results": {"notes": ["Within 1.5 eV of the Fermi level the density of states, per eV and atom and averaged over about 0.1 eV, is highest (0.51) at −0.85 eV. It stays above half of that from −2.03 to +0.08 eV, which reaches beyond those 1.5 eV. Within 1.5 eV of the Fermi level it is lowest (0.11) at +0.70 eV."]}, "run_times": {"this_property": ["Our DFT code, r²SCAN single point with density of states (8 atoms, 507 k-points, 3,174-point k-mesh for the density of states): 81 s on 4 vCPUs (AMD EPYC)."]}}